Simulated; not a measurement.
{"material": "Tl on BAs(110)", "family": "semiconductors under one contact", "design": {"semiconductor": "BAs", "face": "(110)", "contact": "Tl"}, "name": "Tl on BAs(110)", "semiconductor": "BAs", "semiconductor_face": "(110)", "contact": "Tl", "contact_structure": "hcp", "contact_space_group": "P6_3/mmc", "spin": "none, so any magnetic order is left out", "terminating_element": null, "segregated_element": null, "method": "Periodic cells of alternating semiconductor and contact, each with two interfaces and its own orientation of the contact, which takes the strain. The learned potential PET-MAD chose each cell's endings and arrangement. Our DFT code then relaxed all but the semiconductor's middle in r²SCAN (PAW, 480 eV). A barrier joins r²SCAN's Fermi level to the bulk's HSE06 band edges through the electrostatic potential in that middle, with spin–orbit coupling in the valence edge. It and the interface energy are means of the cell's two interfaces. The interface energy is against the bulk semiconductor and the strained contact, whose strain energy is the learned potential's, at the chemical potentials given, and against the pure element for any added atoms. A relaxation has settled once its forces are under 0.12 eV/Å and the next step promises under 0.03 eV, or once they are under 0.35 eV/Å and two steps have gained under 0.03 eV.", "check_against_measurements": {"summary": "The calculated electron barriers were compared with 84 published values, for cleanly laid metals and a few silicides on 16 semiconductors, and their difference between two semiconductors under one contact was 0.42 eV off (root mean square), or 0.38 eV without two partly finished cases. Diamond, SiC, GaN and ZnO were then set aside, as their barriers had been 0.6 to 1.2 eV off in separate checks of changing the contact, and on the other eleven it was 0.30 eV off, against 0.58 eV for predicting none, with barriers that were 0.16 eV too low on average, and nearly 0.4 eV on ZnS, ZnTe and CdTe. The difference between two contacts on one III–V crystal was worse than predicting none, and so was that between two nitrides or other such compounds on Si or Ge. On Ge, counting a later comparison, six of the seven contacts that were calculated under 0.35 eV measure 0.49 to 0.60. The ordered alloys, InAs, GaSb, AlSb, AlP, BP, BAs, BeTe, CdSe, the polar faces of CdS, compound contacts on any of these but Si and Ge, hole barriers, interface energies and the effect of changing the face are unchecked.", "properties": {"electron barrier": {"bar": "missed, with an error in a change of 0.42 eV, against a bar of 0.40 and 1.50 for predicting no change, once two partly finished cases are counted", "least_change_taken_as_resolved": "0.45 eV"}}, "failed": {"a barrier's change between two contacts on one III–V crystal": "an error in a change of 0.22 eV, against a bar of 0.40 and 0.17 for predicting no change", "a barrier's change between two nitrides or other such compounds on Si or Ge": "an error in a change of 0.36 eV, against a bar of 0.40 and 0.26 for predicting no change"}}, "notes": ["with one cell, the barrier is that of the arrangement found, and another search could give a different one", "arsenic's chemical potential is against its layers as r²SCAN relaxed them, which lie much further apart than in grey arsenic", "every interface is clean and at 0 K; the search lets the outer 3 to 4 Å of each crystal mix, which for a reactive metal can take up most or all of the contact, as that may be only 11 Å thick", "the search is short and can miss the lowest arrangement, and the barriers have no image lowering or band bending", "the k-mesh is shifted to leave out the zone's centre, so states at a band's very edge aren't sampled; a negative barrier means that the Fermi level lies in the band, and its size is rough", "VASP supplied the band edges' small steps from the k-mesh to the true extrema, and the spin–orbit shift"], "caution": "Some of these results are doubtful; see the notes after them.", "electron_barrier_eV": 1.58, "hole_barrier_eV": 0.18, "hse06_band_gap_eV": 1.76, "interface_energy_J_per_m2": 1.1, "values_are": "means over the cells", "cells_without_a_result": 0, "barrier_standard_error_eV": 0.14, "barrier_standard_error_is": "from the 0.14 eV by which such a contact's cells usually scatter", "chemical_potentials_against_the_elements_eV": {"B": -0.1, "As": -0.1, "Tl": 0.0}, "cells": [{"contact_face": "(10-11)", "contact_strains_percent": [3.2, -6.8], "area_angstrom2": 64.8, "formula": "As49B45Tl27", "electron_barrier_eV": 1.58, "hole_barrier_eV": 0.18, "interface_energy_J_per_m2": 1.1, "rough_electron_barriers_at_the_semiconductors_upper_and_lower_faces_from_the_field_in_its_middle_eV": [1.67, 1.48], "k_mesh": [4, 4, 1], "largest_force_eV_per_angstrom": 0.08, "relaxation_settled": true, "thickest_mixed_layer_angstrom": 0.1, "contact_atoms": 27, "contact_atoms_over_3.6_angstrom_from_the_semiconductors": 16, "structure_from_the_learned_potential": {"lattice_angstrom": [[-6.769, 0.0, 0.0], [-3.384, -9.573, 0.0], [-5.443, -2.54, 33.631]], "species": ["Tl", "Tl", "Tl", "Tl", "Tl", "Tl", "Tl", "Tl", "Tl", "Tl", "As", "As", "As", "As", "B", "B", "B", "B", "B", "B", "As", "B", "B", "As", "As", "As", "B", "As", "B", "As", "B", "As", "B", "As", "B", "As", "B", "As", "B", "As", "B", "As", "B", "As", "B", "As", "B", "As", "B", "As", "B", "As", "B", "As", "B", "As", "B", "As", "B", "As", "B", "As", "B", "As", "B", "As", "B", "As", "B", "As", "B", "As", "B", "As", "B", "As", "B", "As", "B", "As", "B", "As", "As", "B", "B", "B", "As", "As", "As", "B", "As", "B", "As", "As", "B", "B", "B", "As", "As", "B", "As", "As", "As", "Tl", "Tl", "As", "Tl", "Tl", "Tl", "Tl", "Tl", "Tl", "Tl", "Tl", "Tl", "Tl", "Tl", "Tl", "Tl", "Tl", "Tl"], "cartesian_positions_angstrom": [[-5.046, -8.142, -12.321], [0.037, -1.167, -13.795], [-8.415, -8.154, -12.286], [-5.098, -3.807, -12.161], [-6.842, -10.814, -13.732], [-1.676, -3.805, -12.125], [-6.749, -1.37, -10.384], [-3.331, -6.214, -10.296], [-6.71, -6.218, -10.286], [-3.364, -1.381, -10.376], [-8.451, -8.328, -8.515], [-5.068, -8.318, -8.518], [-5.064, -3.529, -8.544], [-1.684, -3.529, -8.527], [-3.377, -9.477, -8.362], [-6.756, -9.484, -8.365], [-3.377, -4.689, -8.354], [-6.758, -4.686, -8.353], [-8.453, -7.171, -6.772], [-5.07, -7.161, -6.772], [-6.756, -1.195, -6.776], [-1.684, -2.38, -6.774], [-5.068, -2.392, -6.786], [-3.383, -1.195, -6.774], [-3.372, -5.973, -6.767], [-6.766, -5.97, -6.764], [-6.76, -4.778, -5.063], [-8.457, -8.373, -5.084], [-3.384, -4.78, -5.066], [-5.074, -8.367, -5.084], [-3.377, 0.002, -5.071], [-5.071, -3.579, -5.084], [-6.769, 0.004, -5.072], [-1.688, -3.588, -5.082], [-5.077, -2.393, -3.384], [-6.769, -5.983, -3.384], [-1.692, -2.393, -3.384], [-3.384, -5.983, -3.384], [-5.077, -7.18, -3.384], [-3.384, -1.197, -3.384], [-8.461, -7.18, -3.384], [-6.769, -1.197, -3.384], [-3.384, 0.0, -1.692], [-5.077, -3.59, -1.692], [-6.769, 0.0, -1.692], [-1.692, -3.59, -1.692], [-3.384, -4.786, -1.692], [-5.077, -8.376, -1.692], [-6.769, -4.786, -1.692], [-8.461, -8.376, -1.692], [-5.077, -7.18, 0.0], [-3.384, -1.197, 0.0], [-8.461, -7.18, 0.0], [-6.769, -1.197, 0.0], [-1.692, -2.393, 0.0], [-3.384, -5.983, 0.0], [-5.077, -2.393, 0.0], [-6.769, -5.983, 0.0], [-3.384, -4.786, 1.692], [-5.077, -8.376, 1.692], [-6.769, -4.786, 1.692], [-8.461, -8.376, 1.692], [-6.769, 0.0, 1.692], [-1.692, -3.59, 1.692], [-3.384, 0.0, 1.692], [-5.077, -3.59, 1.692], [-1.692, -2.393, 3.384], [-3.384, -5.983, 3.384], [-5.077, -2.393, 3.384], [-6.769, -5.983, 3.384], [-8.461, -7.18, 3.384], [-6.769, -1.197, 3.384], [-5.077, -7.18, 3.384], [-3.384, -1.197, 3.384], [-6.77, -0.01, 5.091], [-1.69, -3.583, 5.104], [-3.373, -0.022, 5.092], [-5.085, -3.572, 5.068], [-6.768, -4.776, 5.06], [-8.456, -8.382, 5.074], [-3.393, -4.779, 5.089], [-5.069, -8.391, 5.053], [-6.758, -5.996, 6.71], [-8.469, -7.147, 6.723], [-5.079, -7.205, 6.721], [-5.096, -2.369, 6.751], [-3.39, -5.978, 6.785], [-3.386, -1.222, 6.797], [-6.793, -1.176, 6.824], [-1.674, -2.442, 6.869], [-5.044, -3.592, 8.374], [-6.885, -9.534, 8.422], [-5.178, -8.361, 8.435], [-8.486, -8.234, 8.448], [-6.644, -4.908, 8.438], [-3.36, -4.765, 8.476], [-10.11, -9.507, 8.528], [-1.609, -3.678, 8.617], [-6.0, -6.424, 9.91], [-5.022, -2.532, 10.088], [-3.746, -0.9, 10.253], [-3.722, -5.652, 10.332], [-6.338, -0.943, 10.359], [-1.679, -3.016, 11.637], [-8.466, -7.774, 11.502], [-4.608, -3.76, 11.692], [-5.126, -8.953, 12.223], [-6.683, -5.366, 13.104], [-5.852, -1.396, 13.924], [-1.835, -4.216, 15.628], [-3.595, -6.424, 14.026], [-7.068, -7.848, 15.551], [-2.556, -1.263, 14.704], [-5.253, -3.971, 15.862], [-6.935, 0.795, 16.146], [-0.618, -1.952, 17.689], [-5.475, -8.681, 19.012], [-7.095, -5.893, 18.048], [-4.059, -1.449, 17.57], [-8.847, -8.541, 19.238], [-3.711, -5.997, 17.834]]}, "structure_relaxed_in_r2scan": {"lattice_angstrom": [[-6.769, 0.0, 0.0], [-3.384, -9.573, 0.0], [-5.471, -2.45, 33.525]], "species": ["Tl", "Tl", "Tl", "Tl", "Tl", "Tl", "Tl", "Tl", "Tl", "Tl", "As", "As", "As", "As", "B", "B", "B", "B", "B", "B", "As", "B", "B", "As", "As", "As", "B", "As", "B", "As", "B", "As", "B", "As", "B", "As", "B", "As", "B", "As", "B", "As", "B", "As", "B", "As", "B", "As", "B", "As", "B", "As", "B", "As", "B", "As", "B", "As", "B", "As", "B", "As", "B", "As", "B", "As", "B", "As", "B", "As", "B", "As", "B", "As", "B", "As", "B", "As", "B", "As", "B", "As", "As", "B", "B", "B", "As", "As", "As", "B", "As", "B", "As", "As", "B", "B", "B", "As", "As", "B", "As", "As", "As", "Tl", "Tl", "As", "Tl", "Tl", "Tl", "Tl", "Tl", "Tl", "Tl", "Tl", "Tl", "Tl", "Tl", "Tl", "Tl", "Tl", "Tl"], "cartesian_positions_angstrom": [[-5.133, -8.099, -12.263], [0.004, -1.164, -13.66], [-8.484, -8.193, -12.147], [-5.091, -3.848, -12.274], [-6.824, -10.812, -13.649], [-1.643, -3.791, -12.078], [-6.663, -1.406, -10.334], [-3.358, -6.173, -10.326], [-6.728, -6.191, -10.3], [-3.271, -1.415, -10.335], [-8.451, -8.339, -8.541], [-5.064, -8.346, -8.543], [-5.075, -3.537, -8.537], [-1.695, -3.541, -8.52], [-3.376, -9.507, -8.387], [-6.761, -9.501, -8.382], [-3.387, -4.714, -8.414], [-6.768, -4.705, -8.406], [-8.458, -7.167, -6.784], [-5.074, -7.168, -6.784], [-6.766, -1.192, -6.768], [-1.693, -2.383, -6.77], [-5.078, -2.388, -6.775], [-3.384, -1.194, -6.769], [-3.383, -5.969, -6.782], [-6.766, -5.968, -6.782], [-6.767, -4.782, -5.072], [-8.46, -8.369, -5.092], [-3.384, -4.783, -5.073], [-5.076, -8.372, -5.092], [-3.385, 0.008, -5.072], [-5.075, -3.587, -5.088], [-6.768, 0.007, -5.071], [-1.691, -3.588, -5.084], [-5.077, -2.393, -3.384], [-6.769, -5.983, -3.384], [-1.692, -2.393, -3.384], [-3.384, -5.983, -3.384], [-5.077, -7.18, -3.384], [-3.384, -1.197, -3.384], [-8.461, -7.18, -3.384], [-6.769, -1.197, -3.384], [-3.384, 0.0, -1.692], [-5.077, -3.59, -1.692], [-6.769, 0.0, -1.692], [-1.692, -3.59, -1.692], [-3.384, -4.786, -1.692], [-5.077, -8.376, -1.692], [-6.769, -4.786, -1.692], [-8.461, -8.376, -1.692], [-5.077, -7.18, 0.0], [-3.384, -1.197, 0.0], [-8.461, -7.18, 0.0], [-6.769, -1.197, 0.0], [-1.692, -2.393, 0.0], [-3.384, -5.983, 0.0], [-5.077, -2.393, 0.0], [-6.769, -5.983, 0.0], [-3.384, -4.786, 1.692], [-5.077, -8.376, 1.692], [-6.769, -4.786, 1.692], [-8.461, -8.376, 1.692], [-6.769, 0.0, 1.692], [-1.692, -3.59, 1.692], [-3.384, 0.0, 1.692], [-5.077, -3.59, 1.692], [-1.692, -2.393, 3.384], [-3.384, -5.983, 3.384], [-5.077, -2.393, 3.384], [-6.769, -5.983, 3.384], [-8.461, -7.18, 3.384], [-6.769, -1.197, 3.384], [-5.077, -7.18, 3.384], [-3.384, -1.197, 3.384], [-6.774, -0.01, 5.088], [-1.694, -3.582, 5.113], [-3.378, -0.016, 5.084], [-5.086, -3.572, 5.066], [-6.77, -4.771, 5.06], [-8.464, -8.383, 5.08], [-3.396, -4.774, 5.091], [-5.072, -8.393, 5.058], [-6.758, -5.992, 6.71], [-8.469, -7.143, 6.729], [-5.083, -7.201, 6.725], [-5.094, -2.365, 6.748], [-3.395, -5.984, 6.779], [-3.384, -1.214, 6.795], [-6.793, -1.171, 6.822], [-1.673, -2.43, 6.874], [-5.049, -3.591, 8.381], [-6.887, -9.529, 8.422], [-5.183, -8.36, 8.441], [-8.482, -8.215, 8.471], [-6.645, -4.906, 8.452], [-3.37, -4.776, 8.48], [-10.109, -9.495, 8.518], [-1.615, -3.682, 8.631], [-6.024, -6.4, 9.918], [-5.019, -2.532, 10.101], [-3.744, -0.892, 10.241], [-3.732, -5.701, 10.328], [-6.327, -0.918, 10.335], [-1.672, -3.101, 11.619], [-8.434, -7.781, 11.555], [-4.554, -3.772, 11.701], [-5.131, -8.981, 12.286], [-6.693, -5.328, 13.093], [-5.919, -1.465, 13.795], [-1.768, -4.354, 15.662], [-3.695, -6.319, 14.04], [-6.93, -7.851, 15.65], [-2.57, -1.361, 14.745], [-5.203, -3.923, 15.872], [-6.729, 0.744, 16.078], [-0.647, -1.964, 17.544], [-5.449, -8.679, 18.97], [-7.073, -5.88, 18.121], [-4.117, -1.328, 17.518], [-8.853, -8.485, 19.238], [-3.739, -6.011, 17.796]]}}], "notes_on_the_results": {"notes": ["in cell 1 the two interfaces together are rich in the semiconductor's anions, as the search could choose among a face's endings and add atoms; a real contact with fewer to draw on could have another barrier", "at hole barriers under 0.23 eV the Fermi level is inside r²SCAN's own valence band, whose holes may hold the barrier up", "in cell 1 the thin contact has sheared, changed its structure or lost its order, as most atoms in its middle have left its crystal's sites, and the interface energy includes what that gained"]}, "run_times": ["structure search with the learned potential PET-MAD (121 atoms): 638 s on 16 vCPUs (AMD EPYC).", "r²SCAN relaxation in our DFT code (121 atoms): 75 s on 16 vCPUs (AMD EPYC).", "r²SCAN single point in our DFT code (121 atoms): 432 s on 16 vCPUs (AMD EPYC)."]}